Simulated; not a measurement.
{"formula": "CaIr2Ga3", "space_group": "Cmcm", "property": "Bader charges", "method": {"name": "r²SCAN, with Bader's analysis of the density", "program": "our DFT code", "known_error": "In our tests on over 100 crystals, our DFT code's and VASP's mean charges of an element differed by 0.01 e in the median, and by about 0.3 e at most, in perchlorates, where our DFT code's match a calculation with all the electrons."}, "notes": ["Sites are numbered by element in the order of the structure's list, and are given only where an element's atoms differ by 0.05 e or more.", "A Bader charge is not an oxidation state: in a salt it's usually smaller, and in an alloy it also counts how the atoms share the space.", "Our own script averages the atoms' charges, and gives any maximum of the density on a bond between two like atoms of a non-metal or metalloid to those atoms.", "Electrons between the atoms, as in an electride, count as an atom's unless the density has a maximum there.", "The values leave out spin–orbit coupling."], "values": {"mean_charges_e": {"Ca": 1.42, "Ir": -1.19, "Ga": 0.32}, "charges_of_unlike_sites_e": {"Ga1": 0.43, "Ga2": 0.27}, "mean_basin_volumes_Å3": {"Ca": 14.3, "Ir": 23.1, "Ga": 15.6}}, "structure": {"cell": {"a": 9.643, "b": 7.88, "c": 5.645}, "sites": [["Ca", "4c", 0, 0.1493, 0.25], ["Ir", "8e", 0.2866, 0, 0], ["Ga", "4c", 0, 0.5371, 0.25], ["Ga", "8g", 0.1787, 0.7784, 0.25]], "relaxed_in": "r²SCAN", "starting_structure": "a calculated one from the Open Quantum Materials Database"}, "ground_state": {"method": "r²SCAN", "program": "our DFT code", "energy_above_hull_meV_per_atom": 11, "magnetic_order": "none"}, "run_times": {"this_property": ["Our DFT code, r²SCAN single point with Bader charges (12 atoms, 420 k-points): 12 s on 16 vCPUs (AMD EPYC)."]}}